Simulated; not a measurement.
{"formula": "AgGaSe2", "space_group": "I-42d", "property": "relaxed structure and ground state", "method": {"name": "LAK", "program": "VASP 6.6.1", "in_general": "The crystal is relaxed with density functional theory in VASP, a plane-wave PAW code, using LAK, a meta-GGA functional, with spin. DFT starts from a learned potential's guess (PET-MAD or PET-OMat) where that lies near the starting structure, and from the starting structure too where the guess goes far. A few collinear magnetic orders are tried wherever a moment survives, and the relaxation keeps the starting symmetry unless such an order lowers it. All this is at 0 K, for perfectly ordered crystals, without zero-point energy, spin–orbit coupling, a Hubbard U or long-range dispersion forces. VASP gives the energies, forces and stresses, and our own optimiser moves the atoms and the cell, with the stress corrected for the finite cutoff."}, "values": {"volume_Å3_per_atom": 26.4, "density_g_per_cm3": 5.28, "formation_energy_eV_per_atom": -0.604, "band_gap_eV": 1.14, "least_direct_gap_eV": 1.14, "magnetic_order": "none"}, "structure": {"cell": {"a": 6.165, "c": 11.113}, "sites": [["Ag", "4a", 0, 0, 0], ["Ga", "4b", 0, 0, 0.5], ["Se", "8d", 0.2885, 0.25, 0.125]], "relaxed_in": "LAK", "starting_structure": "a measured one from the Crystallography Open Database", "before_relaxation": {"space_group": "I-42d", "cell": {"a": 5.973, "c": 10.88}, "sites": [["Ag", "4a", 0, 0, 0], ["Ga", "4b", 0, 0, 0.5], ["Se", "8d", 0.27, 0.25, 0.125]]}}, "measured": ["Measured at an unlisted temperature: a = 5.973 Å and c = 10.880 Å (Hahn et al., Zeitschrift für anorganische und allgemeine Chemie, 1953; COD 1509351). The relaxed volume is 8.8% larger. In the measured cell, the relaxed fractional coordinates put every atom within 0.12 Å of its measured place."], "notes_on_the_results": {"notes": ["Relaxed AgGaSe₂: space group I-42d, 8 atoms in the primitive cell, 26.40 Å³ per atom, 5.28 g/cm³", "Neighbours: Ag has 4 Se at 2.73 Å [AgSe₄ tetrahedron, angles 105 to 119°]. Ga has 4 Se at 2.45 Å [GaSe₄ tetrahedron]. Se has 2 Ga at 2.45 Å (116° apart) and 2 Ag at 2.73 Å.", "Formation energy: −0.604 eV per atom, from fcc Ag (space group Fm-3m), α-Ga (space group Cmce) and trigonal Se (space group P3_121).", "Magnetism: no moments survive from a start with parallel spins.", "Band gap (LAK): 1.14 eV, direct, at Γ."]}, "run_times": {"this_calculation": ["VASP, LAK single point, 2 runs (8 atoms): 3.4 min (3×3×3 k-mesh, spin-polarised, light settings) and 3.6 min (5×5×5 k-mesh) on 4 vCPUs (AMD EPYC).", "The learned potential PET-OMat, finite-difference Hessian to precondition DFT's relaxation (8 atoms): 8 s on 4 vCPUs (AMD EPYC).", "VASP, LAK relaxation (8 atoms, 3×3×3 k-mesh, 5 steps): 7.1 min on 4 vCPUs (AMD EPYC).", "VASP, LAK single point with band energies (8 atoms, 75 k-points, bands at 52 k-points): 7.6 min on 4 vCPUs (AMD EPYC).", "Together these used 88 vCPU-minutes."]}}